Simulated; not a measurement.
{"formula": "Tl2SeO4", "space_group": "Pnma", "property": "large polarons", "method": {"name": "r²SCAN, by Fröhlich's model and Feynman's solution of it, from the band masses, the Born charges and the vibrations at Γ", "program": "dft", "known_error": "In our tests on six simple semiconductors and halides, the electrons' coupling lay within 20% of the value that follows from measurements in five (listed by Devreese, arXiv:cond-mat/0004497) and was half of it in CuCl (whose measured phonon we took from memory), and holes, edges of d or f bands and compounds of Pb, Bi or Po weren't tested."}, "notes": ["Spin–orbit coupling is left out. Where an edge is made of the levels of Tl or Se, other than s levels, it can change that carrier's mass severalfold, and the other values change with the mass.", "Masses are in electron masses, at the polar phonons' energy from each band edge, and α is the Fröhlich coupling. The model leaves out short-range forces, which can trap a carrier whatever its α.", "Here k is in the reciprocal vectors of the cell that is given.", "The remaining notes are on the crystal's structure and ground state.", "The gap in r²SCAN is typically 20 to 30% too narrow, by our tests.", "With spin–orbit coupling a gap in r²SCAN is usually too narrow, so it needn't be nearer the real one than the gap without."], "caution": "Some of these results are doubtful; see the notes after them.", "structure": {"cell": {"a": 8.008, "b": 5.873, "c": 11.26}, "sites": [["Tl", "4c", 0.0156, 0.25, 0.2226], ["Tl", "4c", 0.3251, 0.25, 0.9184], ["Se", "4c", 0.2932, 0.25, 0.5712], ["O", "4c", 0.2541, 0.25, 0.4265], ["O", "4c", 0.4951, 0.25, 0.5986], ["O", "8d", 0.2074, 0.0176, 0.6275]], "relaxed_in": "r²SCAN", "starting_structure": "a calculated one from the Materials Project"}, "values": {"electron_frohlich_coupling": null, "electron_polaron_binding_meV": null, "electron_polaron_mass_m_e": null, "hole_frohlich_coupling": 7.8, "hole_polaron_binding_meV": null, "hole_polaron_mass_m_e": null, "mean_longitudinal_polar_phonon_meV": 23}, "ground_state": {"method": "r²SCAN", "program": "dft", "energy_above_hull_meV_per_atom": 0, "magnetic_order": "none"}, "notes_on_the_results": {"notes": ["ε∞ is 3.78 and ε₀ is 21.5, and 1/ε∞ − 1/ε₀, as a mean over directions, is 0.217. The longitudinal polar modes that screen most lie between 12 and 106 meV. One mean stands for them only roughly.", "Electrons, at a point near k = (0.5, 0.33, 0): the conductivity mass is 0.84, and α uses ⟨√m⟩² = 0.79, over 2 bands. Summed over the polar modes, α is 5.02, and with a mean phonon of 23 meV the length √(ħ/2mω) is 14.4 Å. The polaron is bound by 126 meV, and its mass is 3.8. The bands' mixing, which is left out, would make the polaron heavier. By direction and band, the masses run from about 0.26 to 1.3 or more, so one mass stands for them only roughly. None of these numbers for the electrons counts as a value, since in r²SCAN another valley at a point near k = (0.37, 0, 0), or a flat stretch of the band, lies within 0.05 eV of their edge, and the model leaves that out.", "Holes, at a point near k = (0.36, 0, 0): the conductivity mass is 1.7, and α uses ⟨√m⟩² = 1.9. Summed over the polar modes, α is 7.80, and with a mean phonon of 23 meV the length √(ħ/2mω) is 9.2 Å. The polaron is bound by 219 meV, and its mass is 95. With the band's anisotropy, the coupling is taken to add to the polaron's mass as α = 8.78 would in a round band. By direction and band, the masses run from about 1.2 to 4.9 or more, so one mass stands for them only roughly. The polaron's binding and mass count as no value, since so strongly coupled a carrier may well trap itself and hop, which a large polaron's model doesn't describe.", "The lowest vibration at Γ, at 15 cm⁻¹, is too near zero to tell whether the crystal would distort.", "The remaining notes are on the crystal's structure and ground state.", "The ground state's band edges weren't searched for again with spin–orbit coupling, so its gap with that may be too wide."]}, "run_times": {"this_property": ["r²SCAN DFPT Γ-point phonons, permittivity and Born charges with their ground state (28 atoms, 16 k-points, further k-points of its own for the field's response): 2.5 min on 16 vCPUs (Intel Xeon).", "r²SCAN single point with band energies, 4 runs (28 atoms, 16 k-points): from 15 s to 49 s (both of those: bands at 99 k-points) on 16 vCPUs, summing to 1.7 min.", "r²SCAN single point with band energies, 2 runs (28 atoms, 16 k-points, bands at 1 k-point): 24 to 25 s each on 4 vCPUs (Intel Xeon).", "Together these used 70 vCPU-minutes."]}}